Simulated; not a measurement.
{"formula": "AgCuZnSnSe4", "space_group": "I-4", "property": "point defect", "of": {"defect": "Sr on Ag's site"}, "method": {"name": "DD-RSH-CAM supercell at one k-point, with the atoms held where r²SCAN+rVV10 left them after a search in PBEsol, and corrected for its size", "program": "VASP 6.6.1, with our DFT code for the band gap and the permittivities, and pydefect 0.10.1 for the correction", "known_error": "Seventeen donors' levels were 0.19 eV from measured ones on average, but the six deeper than 0.1 eV were 0.4 off and the worst 1.7."}, "notes": ["Those differ slightly, which adds to the error of any difference between the runs, and can by itself fail a check.", "A shallow level's depth isn't the hybrid's own, since the model takes its mass and permittivity from the study in r²SCAN.", "The remaining notes are on the crystal's structure and ground state.", "r²SCAN+rVV10 puts Cu's and Ag's filled d levels too high, so such a compound's gap is typically 0.6 to 1.1 eV too narrow, and can close."], "caution": "Some of these results are doubtful; see the notes after them.", "structure": {"cell": {"a": 5.804, "c": 11.531}, "sites": [["Ag", "2a", 0, 0, 0], ["Cu", "2c", 0, 0.5, 0.25], ["Zn", "2b", 0, 0, 0.5], ["Sn", "2d", 0, 0.5, 0.75], ["Se", "8g", 0.2257, 0.2497, 0.3727]], "relaxed_in": "r²SCAN+rVV10", "starting_structure": "a calculated one from the Open Quantum Materials Database"}, "values": {"host_band_gap_eV": 1.06, "stable_charges": [1, 0], "transition_levels": [{"charges": "+1/0", "above_valence_band_eV": 1.06, "below_conduction_band_eV": 0.0, "kind": "shallow donor"}]}, "ground_state": {"method": "r²SCAN+rVV10", "program": "our DFT code", "energy_above_hull_meV_per_atom": 21, "magnetic_order": "none"}, "notes_on_the_results": {"notes": ["Charges from +1 to −1 were calculated, in a supercell of 48 atoms whose images lie 10.8 Å apart. There, at one mean-value k-point, away from Γ, VASP relaxed ten defect structures with PBEsol, and then, with r²SCAN+rVV10, the best at each charge that the defect held. A relaxation stops, often at its first step in the second functional, once it is predicted to gain under 4 meV more in the first or 8 meV in the second, and that gain is counted. One that runs out of steps may have up to 50 meV left. The size correction (after Kumagai and Oba) uses a static permittivity of 12.4 to 12.9 by axis, from our DFT code's perturbation theory with r²SCAN. That functional gives this crystal a direct gap of only 0.13 eV, so the permittivity is a rough one, from a coarse k-mesh that avoids the points of high symmetry.", "VASP then ran DD-RSH-CAM on three of the defect's structures and on the perfect cell, with the atoms held. Those are the states that were stable in r²SCAN or might become so, and the hybrid hasn't tested any other charge. The valence-band top is the perfect cell's highest level, moved by r²SCAN's step from its k-point to the true top, and the gap of 1.1 eV is DD-RSH-CAM's by our DFT code. These values leave out spin–orbit coupling, which narrows the ground state's gap by 0.04 eV. DD-RSH-CAM's share of exact exchange falls from 100% at short range to 8% at long range, which is the inverse of the crystal's electronic permittivity, and is half way between at 0.4 Å. In our tests DD-RSH-CAM gives Cu₂O its measured gap, but makes those of CuCl, CuBr and CuI 0.5 to 0.8 eV too wide.", "As the Fermi level rises through the gap, the defect's charge goes from +1 to 0. (+1/0) is shallow: no deeper state of its electron was found, and a hydrogen-like model with a calculated band mass of 0.082 free-electron masses binds it by under 0.01 eV. No negative state was found to be stable in the gap (though the crossing (+1/−1) lies only 0.39 eV inside the conduction band).", "Counting from the valence-band top, the study from r²SCAN+rVV10's energies, in HSE06's gap of 0.8 eV, has (+1/0) shallow, under 0.01 eV from the conduction-band bottom by a hydrogen-like model.", "At a charge of +1, it has 4 Se at 2.88 Å, where Ag had 4 Se at 2.61 Å.", "In DD-RSH-CAM some of the charge is in a band at a charge of 0, so that state is left out.", "At a charge of −1 the extra electrons spread widely from each of the search's usual starting structures that settled in PBEsol, whose conduction band lies too low. So three distorted starting structures were relaxed again at a k-point where that band lies 0.38 eV higher. The lowest structure that kept those electrons localised was relaxed in r²SCAN+rVV10 at the usual k-point, and kept them there too.", "These further numbers aren't settled. A state at a charge of 0 isn't counted, since some of the charge is in a band. If it is counted, then by DD-RSH-CAM's own states, at +1, 0 and −1, (+1/0) lies 0.55 eV inside the conduction band. The energy of so spread an electron depends on the cell. At its one k-point, the perfect crystal's lowest empty level lies 0.68 eV above the conduction-band bottom, and the electron gains up to 0.15 eV by exchange with itself.", "With so narrow a gap in r²SCAN the bands are far from parabolic, so the band mass is rough, and so is a shallow level's depth. Only the nearest neighbours are listed, so longer bonds may be left out."]}, "run_times": {"this_property": ["Our DFT code, r²SCAN DFPT permittivity and Born charges with their ground state (8 atoms, 200 k-points, 8×8×8 k-mesh for the density and further k-points of its own for the field's response): 5.2 min on 4 vCPUs (AMD EPYC 9R45).", "Our DFT code, RPA@r²SCAN dielectric matrix at one q-point with its ground state (8 atoms, 4 k-points, 810 empty bands, 150 eV screening cutoff): 19 s on 16 vCPUs (AMD EPYC).", "Our DFT code, DD-RSH-CAM single point (8 atoms, 75 k-points): 72 s on 16 vCPUs (AMD EPYC).", "Our DFT code, DD-RSH-CAM's screened stand-in single point with band energies (8 atoms, 75 k-points, bands at 1 k-point): 82 s on 16 vCPUs (AMD EPYC).", "Our DFT code, r²SCAN single point, 2 runs (8 atoms): 15 s (200 k-points) and 30 s (4×4×4 k-mesh) on 4 vCPUs.", "Our DFT code, r²SCAN single point with band energies, 4 runs (8 atoms): from 11 s (5×5×5 k-mesh, bands at 4 k-points) to 27 s (128 k-points, bands at 97 k-points) on 4 vCPUs (Intel Xeon 6975P-C), summing to 64 s.", "Our DFT code, HSE06 single point with band energies, 2 runs (8 atoms, 75 k-points): 46 s (bands at 3 k-points) and 68 s (bands at 1 k-point) on 16 vCPUs (AMD EPYC).", "Our DFT code, HSE06 single point (8 atoms, 75 k-points): 39 s on 16 vCPUs (AMD EPYC).", "Our DFT code, r²SCAN DFPT permittivity and Born charges with their ground state (8 atoms, 4×4×4 k-mesh): 11 min on 4 vCPUs (Intel Xeon 6975P-C).", "Our DFT code, r²SCAN DFPT Γ-point phonons with their ground state (8 atoms, 4×4×4 k-mesh): 23 min on 4 vCPUs (AMD EPYC 9R45).", "pydefect, finite-size charge corrections, 12 runs: 2 to 3 s each on 4 vCPUs (AMD EPYC), summing to 31 s.", "Its runs, timed or not, include those on the perfect crystal, and the semilocal search for the defect's structures."]}}